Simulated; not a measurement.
{"formula": "Ca2Au2GaAl3", "space_group": "Cm", "property": "Mössbauer parameters", "of": {"nucleus": "197Au"}, "method": {"name": "r²SCAN", "program": "dft", "known_error": "Those of linear gold(I) were 11 to 38% too small, and those of square-planar gold(III) up to 1.9 mm/s off, most of all where the measured one is near zero."}, "notes": ["Spin–orbit coupling is left out, which can move the gradients at and beside Au. In our tests it moved some heavy elements' by next to nothing, and Bi's in Bi₂Se₃ by over half.", "The line was fitted to shifts from −1.47 to +2.45 mm/s, so one outside that range may be further off."], "values": {"sites": {"Au1": {"isomer_shift_mm_per_s": null, "quadrupole_splitting_mm_per_s": -1.13, "Vzz_1e21_V_per_m2": -10.2, "asymmetry": 0.55, "Vzz_axis": "along b"}, "Au2": {"isomer_shift_mm_per_s": null, "quadrupole_splitting_mm_per_s": 0.67, "Vzz_1e21_V_per_m2": 5.76, "asymmetry": 0.75, "Vzz_axis": "along c"}}}, "structure": {"cell": {"a": 10.375, "b": 4.388, "c": 6.982, "beta": 90.44}, "sites": [["Ca", "2a", 0, 0, 0], ["Ca", "2a", 0.1504, 0, 0.5071], ["Au", "2a", 0.2841, 0, 0.0027], ["Au", "2a", 0.863, 0, 0.503], ["Ga", "2a", 0.4478, 0, 0.7], ["Al", "2a", 0.4357, 0, 0.3123], ["Al", "2a", 0.7154, 0, 0.1986], ["Al", "2a", 0.7159, 0, 0.8102]], "relaxed_in": "r²SCAN", "starting_structure": "a calculated one from the Open Quantum Materials Database"}, "ground_state": {"method": "r²SCAN", "program": "dft", "energy_above_hull_meV_per_atom": 44, "magnetic_order": "none"}, "notes_on_the_results": {"notes": ["The parameters are for atoms at rest. Velocities are for the γ ray of 77.3 keV. The splitting has the sign of eQVzz, for the ground level's tabulated quadrupole moment Q of +547 mb (Stone, IAEA, INDC(NDS)-0833, 2021). A site's number counts its element's sites in the structure's order.", "At Au1 the isomer shift comes out as +4.65 mm/s.", "At Au2 the isomer shift comes out as +4.59 mm/s.", "By Löwdin's projections in the DFT code, Au1's d orbitals hold 9.53 electrons, and dxy + dx²−y² − (dxz + dyz)/2 − dz² is +0.01, with z along the axis of Vzz; Au2's d orbitals hold 9.53 electrons, and dxy + dx²−y² − (dxz + dyz)/2 − dz² is +0.03, with z along the axis of Vzz. These counts move charge from anions to cations, so they compare only between sites with like neighbours, and to about 0.03 electron. A positive imbalance makes Vzz more positive, but uneven p orbitals, which aren't counted, often outweigh it.", "The isomer shift is against a source in Pt, from the density at the nucleus by a straight line that is fitted to the measured shifts of 12 sites. It misses those by nearly a fifth of their range, so the shift isn't given as a value."]}, "run_times": {"this_property": ["r²SCAN single point with electric field gradients (8 atoms, 2,560 k-points): 5.8 min on 4 vCPUs (Intel Xeon).", "r²SCAN single point with electric field gradients on a coarser k-mesh as a check (8 atoms, 1,296 k-points): 47 s on 4 vCPUs (Intel Xeon).", "r²SCAN single point (8 atoms, 576 k-points): 17 s on 16 vCPUs (AMD EPYC).", "Together these used 31 vCPU-minutes."]}}